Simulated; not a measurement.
{"formula": "Na2Ba6Nb2O9(PO4)2", "space_group": "P-3m1", "property": "infrared spectrum", "method": {"name": "r²SCAN, from the harmonic vibrations at Γ and the Born charges", "program": "dft", "known_error": "In our tests of r²SCAN on 200 measured infrared and Raman lines of 41 crystals, half of the frequencies were within 1.6% and nine in ten within 7%, soft ones worst, but no intensity was compared with a measurement."}, "notes": ["By symmetry, the optical modes are 10A1g + 12Eg, seen in Raman spectra alone; 13A2u + 16Eu, seen in infrared spectra alone; and 3A1u + 2A2g, seen in neither.", "Only a few kinds of bond are examined in naming a mode's motion, so it may also stretch others.", "The lines are at their harmonic, transverse frequencies, and a negative one is imaginary. Stability away from Γ wasn't calculated. Intensities are areas, averaged over directions and for a mole of the formula as it's written. A relative one has the largest as 100, and is null where symmetry forbids the line. Brackets give the direction of the field that is absorbed. Only the main shares of the kinetic energy are given.", "The remaining notes are on the crystal's structure and ground state.", "In a wide-gap oxide of Ti, V, Nb, Ta, Mo or W, the gap in r²SCAN is typically 0 to 15% below the measured edge of absorption, by our tests."], "caution": "Some of these results are doubtful; see the notes after them.", "structure": {"cell": {"a": 5.821, "c": 14.571}, "sites": [["Na", "2c", 0, 0, 0.2537], ["Ba", "1a", 0, 0, 0], ["Ba", "1b", 0, 0, 0.5], ["Ba", "2d", "1/3", "2/3", 0.157], ["Ba", "2d", "1/3", "2/3", 0.681], ["Nb", "2d", "1/3", "2/3", 0.9122], ["P", "2d", "1/3", "2/3", 0.3951], ["O", "2d", "1/3", "2/3", 0.4999], ["O", "3e", 0.5, 0, 0], ["O", "6i", 0.1767, 0.8233, 0.8395], ["O", "6i", 0.1891, 0.8109, 0.3568]], "relaxed_in": "r²SCAN", "starting_structure": "a measured one from the Crystallography Open Database"}, "values": {"infrared_active_lines": 29, "strongest_line_cm-1": 196, "its_intensity_km_per_mol": 3918, "total_intensity_km_per_mol": 22800, "highest_polar_longitudinal_frequency_cm-1": 1139, "lines": [{"frequency_cm-1": -20, "symmetry": "Eu (⊥ c)", "relative_intensity": 3, "raman_active": false, "kinetic_energy": "Ba 65%, O 34%"}, {"frequency_cm-1": 29, "symmetry": "A1u", "relative_intensity": null, "raman_active": false, "kinetic_energy": "O 100%"}, {"frequency_cm-1": 60, "symmetry": "Eu (⊥ c)", "relative_intensity": 12, "raman_active": false, "kinetic_energy": "Ba 54%, O 29%"}, {"frequency_cm-1": 67, "symmetry": "Eg", "relative_intensity": null, "raman_active": true, "kinetic_energy": "Ba 84%"}, {"frequency_cm-1": 81, "symmetry": "A2u (∥ c)", "relative_intensity": 0, "raman_active": false, "kinetic_energy": "Ba 94%"}, {"frequency_cm-1": 88, "symmetry": "Eg", "relative_intensity": null, "raman_active": true, "kinetic_energy": "Ba 91%"}, {"frequency_cm-1": 98, "symmetry": "Eu (⊥ c)", "relative_intensity": 6, "raman_active": false, "kinetic_energy": "O 83%"}, {"frequency_cm-1": 100, "symmetry": "A2u (∥ c)", "relative_intensity": 0, "raman_active": false, "kinetic_energy": "Ba 90%"}, {"frequency_cm-1": 100, "symmetry": "A1g", "relative_intensity": null, "raman_active": true, "kinetic_energy": "Ba 96%"}, {"frequency_cm-1": 103, "symmetry": "A2g", "relative_intensity": null, "raman_active": false, "kinetic_energy": "O 100%"}, {"frequency_cm-1": 104, "symmetry": "Eu (⊥ c)", "relative_intensity": 5, "raman_active": false, "kinetic_energy": "Ba 63%, O 29%"}, {"frequency_cm-1": 109, "symmetry": "Eu (⊥ c)", "relative_intensity": 0, "raman_active": false, "kinetic_energy": "Ba 85%"}, {"frequency_cm-1": 121, "symmetry": "A2u (∥ c)", "relative_intensity": 0, "raman_active": false, "kinetic_energy": "Ba 94%"}, {"frequency_cm-1": 130, "symmetry": "Eu (⊥ c)", "relative_intensity": 57, "raman_active": false, "kinetic_energy": "O 47%, Ba 38%"}, {"frequency_cm-1": 132, "symmetry": "Eg", "relative_intensity": null, "raman_active": true, "kinetic_energy": "O 69%, P 19%", "motion": "shifts PO₄ groups"}, {"frequency_cm-1": 134, "symmetry": "A1g", "relative_intensity": null, "raman_active": true, "kinetic_energy": "Ba 92%"}, {"frequency_cm-1": 136, "symmetry": "Eg", "relative_intensity": null, "raman_active": true, "kinetic_energy": "O 76%"}, {"frequency_cm-1": 141, "symmetry": "Eu (⊥ c)", "relative_intensity": 0, "raman_active": false, "kinetic_energy": "O 76%, Ba 17%"}, {"frequency_cm-1": 143, "symmetry": "A1u", "relative_intensity": null, "raman_active": false, "kinetic_energy": "O 100%", "motion": "turns PO₄ groups"}, {"frequency_cm-1": 145, "symmetry": "A2g", "relative_intensity": null, "raman_active": false, "kinetic_energy": "O 100%", "motion": "turns PO₄ groups"}, {"frequency_cm-1": 151, "symmetry": "A2u (∥ c)", "relative_intensity": 27, "raman_active": false, "kinetic_energy": "Ba 46%, O 31%"}, {"frequency_cm-1": 154, "symmetry": "Eg", "relative_intensity": null, "raman_active": true, "kinetic_energy": "O 80%"}, {"frequency_cm-1": 181, "symmetry": "A2u (∥ c)", "relative_intensity": 14, "raman_active": false, "kinetic_energy": "O 39%, Nb 27%, P 19%", "motion": "shifts PO₄ groups"}, {"frequency_cm-1": 182, "symmetry": "A1g", "relative_intensity": null, "raman_active": true, "kinetic_energy": "O 48%, P 25%, Na 21%", "motion": "shifts PO₄ groups"}, {"frequency_cm-1": 196, "symmetry": "Eu (⊥ c)", "relative_intensity": 100, "raman_active": false, "kinetic_energy": "O 60%, Nb 28%"}, {"frequency_cm-1": 214, "symmetry": "A1u", "relative_intensity": null, "raman_active": false, "kinetic_energy": "O 100%"}, {"frequency_cm-1": 222, "symmetry": "A1g", "relative_intensity": null, "raman_active": true, "kinetic_energy": "Na 35%, O 28%, Nb 27%"}, {"frequency_cm-1": 235, "symmetry": "Eg", "relative_intensity": null, "raman_active": true, "kinetic_energy": "Na 68%, O 25%"}, {"frequency_cm-1": 250, "symmetry": "Eu (⊥ c)", "relative_intensity": 7, "raman_active": false, "kinetic_energy": "Na 78%, O 18%"}, {"frequency_cm-1": 254, "symmetry": "A2u (∥ c)", "relative_intensity": 7, "raman_active": false, "kinetic_energy": "Na 85%"}, {"frequency_cm-1": 259, "symmetry": "Eu (⊥ c)", "relative_intensity": 33, "raman_active": false, "kinetic_energy": "O 72%, Nb 19%"}, {"frequency_cm-1": 280, "symmetry": "Eg", "relative_intensity": null, "raman_active": true, "kinetic_energy": "O 38%, Nb 37%, Na 24%"}, {"frequency_cm-1": 291, "symmetry": "A1g", "relative_intensity": null, "raman_active": true, "kinetic_energy": "Nb 44%, Na 42%"}, {"frequency_cm-1": 346, "symmetry": "Eg", "relative_intensity": null, "raman_active": true, "kinetic_energy": "O 78%, Nb 20%"}, {"frequency_cm-1": 388, "symmetry": "A2u (∥ c)", "relative_intensity": 24, "raman_active": false, "kinetic_energy": "O 76%, Nb 18%"}, {"frequency_cm-1": 392, "symmetry": "Eu (⊥ c)", "relative_intensity": 0, "raman_active": false, "kinetic_energy": "O 100%"}, {"frequency_cm-1": 399, "symmetry": "Eg", "relative_intensity": null, "raman_active": true, "kinetic_energy": "O 100%", "motion": "bends PO₄ groups"}, {"frequency_cm-1": 399, "symmetry": "Eu (⊥ c)", "relative_intensity": 0, "raman_active": false, "kinetic_energy": "O 99%", "motion": "bends PO₄ groups"}, {"frequency_cm-1": 417, "symmetry": "A2u (∥ c)", "relative_intensity": 0, "raman_active": false, "kinetic_energy": "O 97%"}, {"frequency_cm-1": 438, "symmetry": "A1g", "relative_intensity": null, "raman_active": true, "kinetic_energy": "O 84%"}, {"frequency_cm-1": 484, "symmetry": "Eu (⊥ c)", "relative_intensity": 28, "raman_active": false, "kinetic_energy": "O 100%", "motion": "stretches Nb–O"}, {"frequency_cm-1": 543, "symmetry": "Eu (⊥ c)", "relative_intensity": 14, "raman_active": false, "kinetic_energy": "O 73%, P 26%", "motion": "bends PO₄ groups"}, {"frequency_cm-1": 550, "symmetry": "Eg", "relative_intensity": null, "raman_active": true, "kinetic_energy": "O 75%, P 25%", "motion": "bends PO₄ groups"}, {"frequency_cm-1": 558, "symmetry": "A2u (∥ c)", "relative_intensity": 16, "raman_active": false, "kinetic_energy": "O 76%, P 23%", "motion": "bends PO₄ groups"}, {"frequency_cm-1": 586, "symmetry": "A1g", "relative_intensity": null, "raman_active": true, "kinetic_energy": "O 80%, P 19%", "motion": "bends PO₄ groups"}, {"frequency_cm-1": 628, "symmetry": "Eu (⊥ c)", "relative_intensity": 51, "raman_active": false, "kinetic_energy": "O 92%", "motion": "stretches Nb–O"}, {"frequency_cm-1": 630, "symmetry": "Eg", "relative_intensity": null, "raman_active": true, "kinetic_energy": "O 90%", "motion": "stretches Nb–O"}, {"frequency_cm-1": 646, "symmetry": "A2u (∥ c)", "relative_intensity": 41, "raman_active": false, "kinetic_energy": "O 90%", "motion": "stretches Nb–O"}, {"frequency_cm-1": 799, "symmetry": "A1g", "relative_intensity": null, "raman_active": true, "kinetic_energy": "O 92%", "motion": "stretches Nb–O"}, {"frequency_cm-1": 804, "symmetry": "A2u (∥ c)", "relative_intensity": 5, "raman_active": false, "kinetic_energy": "O 98%", "motion": "stretches Nb–O"}, {"frequency_cm-1": 919, "symmetry": "A2u (∥ c)", "relative_intensity": 0, "raman_active": false, "kinetic_energy": "O 98%", "motion": "stretches P–O symmetrically"}, {"frequency_cm-1": 923, "symmetry": "A1g", "relative_intensity": null, "raman_active": true, "kinetic_energy": "O 99%", "motion": "stretches P–O symmetrically"}, {"frequency_cm-1": 972, "symmetry": "Eu (⊥ c)", "relative_intensity": 80, "raman_active": false, "kinetic_energy": "O 56%, P 44%", "motion": "stretches P–O antisymmetrically"}, {"frequency_cm-1": 975, "symmetry": "Eg", "relative_intensity": null, "raman_active": true, "kinetic_energy": "O 56%, P 44%", "motion": "stretches P–O antisymmetrically"}, {"frequency_cm-1": 1074, "symmetry": "A1g", "relative_intensity": null, "raman_active": true, "kinetic_energy": "O 55%, P 45%", "motion": "stretches P–O antisymmetrically"}, {"frequency_cm-1": 1102, "symmetry": "A2u (∥ c)", "relative_intensity": 50, "raman_active": false, "kinetic_energy": "O 59%, P 41%", "motion": "stretches P–O antisymmetrically"}]}, "ground_state": {"method": "r²SCAN", "program": "dft", "energy_above_hull_meV_per_atom": 0, "magnetic_order": "none"}, "notes_on_the_results": {"notes": ["The second strongest line, at 972 cm⁻¹, is 80% as strong as the strongest, so a small error could make them change places.", "The Born charges, as means over directions and each element's atoms, are 1.25 for Na, 2.72 for Ba, 5.84 for Nb, 3.35 for P and −2.19 for O. A line's dipole needn't follow from the mean Born charges, since their principal values run from 1.63 to 3.75 for Ba and from −4.69 to −1.25 for O.", "The lowest vibration at Γ, at 20i cm⁻¹, is too near zero to tell whether the crystal would distort."]}, "run_times": {"this_property": ["r²SCAN DFPT Γ-point phonons, permittivity and Born charges with their ground state (29 atoms, 36 k-points, further k-points of its own for the field's response): 62 s on 16 vCPUs (AMD EPYC)."]}}